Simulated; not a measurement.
{"formula": "RaLuAgS3", "space_group": "C2/m", "property": "electric field gradients and quadrupole couplings", "method": {"name": "r²SCAN", "program": "dft", "known_error": "In our tests on 74 crystals, 83 quadrupole couplings of various elements lay typically 10% from the measured ones, and within 25% four times in five, though small ones can be far off."}, "notes": ["The gradients are for atoms at rest. Vzz is the tensor's principal value of largest size. A coupling is the size of eQVzz/h, for the isotope's tabulated quadrupole moment Q (Stone, IAEA, INDC(NDS)-0833, 2021). A site's number counts its element's sites in the structure's order.", "Spin–orbit coupling is left out, which can move the gradients at and beside Lu. In our tests it moved some heavy elements' by next to nothing, and Bi's in Bi₂Se₃ by over half.", "We haven't compared a gradient at Ra with measurement, so the known error doesn't cover it.", "The remaining notes are on the crystal's structure and ground state.", "Nearly all the compounds of Ra from which the hull is built are copies of like elements' compounds, so a missing competing phase is likelier than usual.", "r²SCAN puts Cu's and Ag's filled d levels too high, so such a compound's gap is typically 0.6 to 1.1 eV too narrow, and can close."], "values": {"sites": {"Ag": {"Vzz_1e21_V_per_m2": -5.24, "asymmetry": 0.4}, "Ra": {"Vzz_1e21_V_per_m2": -14.2, "asymmetry": 0.04}, "Lu": {"Vzz_1e21_V_per_m2": -7.03, "asymmetry": 0.66, "isotope": "175Lu", "quadrupole_coupling_size_MHz": 593, "highest_NQR_line_MHz": 121}, "S1": {"Vzz_1e21_V_per_m2": 10.5, "asymmetry": 0.1, "Vzz_axis": "along c (towards a neighbouring Ag)", "isotope": "33S", "quadrupole_coupling_size_MHz": 17.5, "highest_NQR_line_MHz": 8.79}, "S2": {"Vzz_1e21_V_per_m2": -3.44, "asymmetry": 0.51, "Vzz_axis": "along a (towards a neighbouring Lu)", "isotope": "33S", "quadrupole_coupling_size_MHz": 5.78, "highest_NQR_line_MHz": 3.01}, "S3": {"Vzz_1e21_V_per_m2": -2.25, "asymmetry": 0.65, "Vzz_axis": "at 78° to its shortest bond (to Ag)", "isotope": "33S", "quadrupole_coupling_size_MHz": 3.77, "highest_NQR_line_MHz": 2.01}, "S4": {"Vzz_1e21_V_per_m2": -1.36, "asymmetry": 0.12, "Vzz_axis": "at 55° to its shortest bond (to Lu)", "isotope": "33S", "quadrupole_coupling_size_MHz": 2.29, "highest_NQR_line_MHz": 1.15}}}, "structure": {"cell": {"a": 17.516, "b": 4.043, "c": 8.668, "beta": 102.3}, "sites": [["Ag", "4i", 0.0166, 0, 0.7096], ["Ra", "4i", 0.3623, 0, 0.9299], ["Lu", "4i", 0.3369, 0, 0.424], ["S", "2a", 0, 0, 0], ["S", "2d", 0, 0.5, 0.5], ["S", "4i", 0.1734, 0, 0.7877], ["S", "4i", 0.1765, 0, 0.3752]], "relaxed_in": "r²SCAN", "starting_structure": "a guess, made by putting other elements into another crystal's structure, with its cell estimated from like compounds, by learned potentials and a fit to DFT's volumes"}, "ground_state": {"method": "r²SCAN", "program": "dft", "energy_above_hull_meV_per_atom": 25, "magnetic_order": "none"}, "notes_on_the_results": {"notes": ["By Löwdin's projections, S1's p orbital along the axis of Vzz holds 1.54 electrons, and the two across it 1.65 each on average; S2's p orbital along the axis of Vzz holds 1.66 electrons, and the two across it 1.64 each on average; S3's p orbital along the axis of Vzz holds 1.62 electrons, and the two across it 1.61 each on average. These counts move charge from anions to cations, so they compare only between sites with like neighbours, and to about 0.03 electron. In our tests an imbalance of under 0.2 electron followed the gradient poorly."]}, "run_times": {"this_property": ["r²SCAN single point with electric field gradients (12 atoms, 162 k-points): 15 s on 16 vCPUs (Intel Xeon).", "r²SCAN single point (12 atoms, 162 k-points): 28 s on 16 vCPUs (Intel Xeon).", "Together these used 11 vCPU-minutes."]}}